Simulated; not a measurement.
{"material": "amorphous Hf₀.₇Y₀.₃O₁.₁₃N₀.₄₈ on monolayer WSe₂", "family": "amorphous insulators on monolayer channels", "design": {"channel": "WSe2", "host": "Hf", "guest": "Y", "share": 0.3, "nitrogen": 0.3}, "what": "one periodic stack of amorphous Hf₀.₇Y₀.₃O₁.₁₃N₀.₄₈ and monolayer WSe₂, with two interfaces", "formula": "Hf33W12Y14H8N24O55Se24", "method": "A stack is periodic, with one perfect trigonal prismatic sheet of 12 formula units between the two faces of a film of the insulator. The film was melted and quenched alone by the learned potential PET-MAD, with every mass set to 25 u, and four hydrogens on each face, which extra anions balance (two H₂O in an oxide). Restraints kept it within 21 Å, the anions apart, and each hydrogen on an anion near its face. That potential, with D3's dispersion, laid the sheet on the film and set the stack's height. Then r²SCAN+rVV10 relaxed its atoms for up to about eight steps at Γ, and r²SCAN at one other k-point lined up the sheet and the film's middle by the potentials at their atoms. The insulator's edges are medians over 6 cells of the glass alone, which PET-MAD quenched and r²SCAN relaxed. They are from PBE0 with 1/ε∞ of exact exchange, in one snapshot of PET-MAD's zero-point and 300 K vibrations. The sheet is cut from the 2H crystal, as r²SCAN+rVV10 relaxes that. Its edges are the free sheet's in HSE06, each moved as spin–orbit coupling moves r²SCAN's. The code is our DFT code, but for the crystal, the spin–orbit shifts and the glass's ε∞, which are VASP's.", "check_against_measurements": {"summary": "This method failed its check, against 20 barriers for holes by photoemission on MoS₂ and WS₂ of one or more layers. A change of insulator was 1.31 eV off (root mean square), where 0.5 was allowed and predicting no change gives 1.28. The values were 1.0 eV off, and the worst, one each of TiO₂ and ZnO, 2.5 eV. Three changes of channel on silica were 0.95 eV off, against 0.57. Six conduction edges by internal photoemission were from 0.4 eV too low to 1.4 eV too high. These figures are from before hydrogen was tethered to the anions in the melt. The channel's gap, which the barrier for electrons subtracts, is unchecked, as are the density, the permittivity and the bonds.", "properties": {}}, "caveats": ["The barriers rest on the dipoles of the film's faces, which the potential and the assumed amount of hydrogen set, and the standard errors leave that out. The potential feels no long-range field, and nothing keeps a film unpolarised. So a stack's barriers are for the film's middle, between faces whose own can differ by 2 eV. An insulator that is grown on a sheet may meet it quite differently, and its screening of the sheet's gap isn't included.", "A stack has a gap if r²SCAN gives it over 0.3 eV at its one k-point. The others are averaged in, and the mean is unsound if they are the majority.", "By our own rule, a cell is partly crystallised if its cations' strongest Bragg peak is over half a perfect crystal's. Glassy ones have 0.15 to 0.4 of it, and some lie between.", "The hybrid's gaps of these glasses can miss those of real films by about 2 eV either way. Silica's is 9.9 eV against a measured 8.9 (Afanas'ev and Stesmans, 2000).", "The quick quench leaves defects in some films, such as molecules of water, or silicon with under four anions."], "this_stack": {"electron_barrier_ev": 1.748, "hole_barrier_ev": 0.715, "r2scan_gap_at_one_k_point_ev": 1.468}, "mean_of_all_stacks": {"electron_barrier_ev": 1.476, "hole_barrier_ev": 0.987, "percent_with_a_gap": 100.0}, "partly_crystallised": false, "strongest_bragg_peak_of_the_cations": 0.235, "closest_pair_across_without_hydrogen": {"atoms": "Se–O", "angstrom": 2.98}, "hydrogens_on_no_anion": 0, "oxygens_with_two_or_more_hydrogens": 0, "quench_ps": 14.4, "structure_from_learned_potential": {"lattice_angstrom": [[11.424, 0.0, 0.0], [-5.712, 9.894, 0.0], [0.0, 0.0, 25.998]], "sites_fractional": [["W", 0.1877, 0.6833, 0.0722], ["Se", 0.8545, 0.3492, 0.0084], ["Se", 0.8582, 0.3524, 0.1342], ["W", 0.351, 0.0138, 0.0718], ["Se", 0.0213, 0.6838, 0.0081], ["Se", 0.0214, 0.6822, 0.1367], ["W", 0.1867, 0.1818, 0.0727], ["Se", 0.8536, 0.8491, 0.0094], ["Se", 0.8544, 0.8488, 0.1376], ["W", 0.3551, 0.5162, 0.0725], ["Se", 0.0201, 0.1808, 0.0085], ["Se", 0.0216, 0.1837, 0.1369], ["W", 0.5213, 0.8489, 0.0731], ["Se", 0.1891, 0.5168, 0.0081], ["Se", 0.1888, 0.5172, 0.1356], ["W", 0.5204, 0.3498, 0.0723], ["Se", 0.1855, 0.015, 0.0082], ["Se", 0.1869, 0.0155, 0.137], ["W", 0.6879, 0.6822, 0.0734], ["Se", 0.3535, 0.3487, 0.0085], ["Se", 0.3537, 0.3489, 0.1364], ["W", 0.8546, 0.0161, 0.0736], ["Se", 0.5222, 0.6828, 0.0091], ["Se", 0.5207, 0.6819, 0.1372], ["W", 0.6871, 0.1825, 0.0726], ["Se", 0.3554, 0.8488, 0.0082], ["Se", 0.3541, 0.8493, 0.1365], ["W", 0.8547, 0.5179, 0.0719], ["Se", 0.5203, 0.182, 0.0084], ["Se", 0.516, 0.1801, 0.1344], ["W", 0.0207, 0.849, 0.0731], ["Se", 0.6871, 0.5166, 0.0084], ["Se", 0.6878, 0.5144, 0.1368], ["W", 0.0232, 0.3495, 0.0718], ["Se", 0.6886, 0.0163, 0.0096], ["Se", 0.6868, 0.0162, 0.1372], ["Y", 0.7806, 0.1153, 0.5641], ["Hf", 0.0513, 0.0022, 0.3733], ["N", 0.2769, 0.0091, 0.5716], ["Hf", 0.7919, 0.7975, 0.6441], ["Y", 0.9456, 0.5982, 0.7049], ["O", 0.4625, 0.8925, 0.3933], ["O", 0.9464, 0.706, 0.373], ["Y", 0.0858, 0.1707, 0.6456], ["O", 0.9282, 0.965, 0.6821], ["Hf", 0.6986, 0.4671, 0.6087], ["O", 0.2557, 0.2567, 0.8321], ["Hf", 0.4474, 0.5416, 0.6761], ["Y", 0.8816, 0.0707, 0.7481], ["Hf", 0.7259, 0.2136, 0.3572], ["O", 0.3848, 0.689, 0.6858], ["Hf", 0.3768, 0.2004, 0.6105], ["O", 0.61, 0.4633, 0.4784], ["N", 0.4511, 0.4335, 0.7416], ["N", 0.6741, 0.0335, 0.7219], ["N", 0.6036, 0.1563, 0.4228], ["N", 0.6799, 0.24, 0.2334], ["O", 0.7092, 0.078, 0.3037], ["O", 0.3233, 0.9464, 0.4685], ["Hf", 0.9664, 0.5321, 0.3853], ["Hf", 0.1018, 0.8114, 0.3036], ["O", 0.1042, 0.566, 0.6691], ["N", 0.988, 0.7614, 0.5017], ["O", 0.443, 0.588, 0.5911], ["O", 0.2055, 0.5397, 0.77], ["N", 0.3662, 0.5055, 0.4479], ["O", 0.2711, 0.8592, 0.264], ["Hf", 0.7592, 0.2976, 0.7889], ["N", 0.6134, 0.2458, 0.7325], ["N", 0.1078, 0.23, 0.7319], ["N", 0.5149, 0.1517, 0.3229], ["Y", 0.0237, 0.5164, 0.5115], ["O", 0.3148, 0.079, 0.7651], ["O", 0.3274, 0.4979, 0.2531], ["Hf", 0.7975, 0.5974, 0.5038], ["Hf", 0.3503, 0.682, 0.4184], ["O", 0.1227, 0.7527, 0.7461], ["N", 0.1527, 0.6467, 0.4358], ["O", 0.7157, 0.7474, 0.3019], ["O", 0.2657, 0.1484, 0.676], ["Hf", 0.6198, 0.9518, 0.8281], ["Hf", 0.103, 0.407, 0.7189], ["O", 0.5619, 0.2962, 0.5714], ["Hf", 0.284, 0.2994, 0.421], ["O", 0.3699, 0.3796, 0.3444], ["Hf", 0.4088, 0.0455, 0.3855], ["O", 0.8354, 0.1342, 0.8267], ["O", 0.9094, 0.2123, 0.6353], ["N", 0.7799, 0.417, 0.338], ["O", 0.7831, 0.4068, 0.6602], ["O", 0.1675, 0.4896, 0.5603], ["O", 0.0124, 0.7857, 0.6448], ["Y", 0.3023, 0.424, 0.5327], ["O", 0.2953, 0.5822, 0.3471], ["O", 0.429, 0.8106, 0.5958], ["N", 0.1014, 0.1999, 0.3784], ["O", 0.6071, 0.1272, 0.8233], ["O", 0.9019, 0.2913, 0.5011], ["O", 0.7562, 0.6078, 0.6835], ["N", 0.0547, 0.4197, 0.2571], ["N", 0.7039, 0.7283, 0.4913], ["O", 0.1827, 0.7284, 0.5647], ["O", 0.7362, 0.8765, 0.7938], ["Y", 0.5436, 0.2512, 0.4859], ["Hf", 0.1359, 0.8274, 0.4405], ["O", 0.021, 0.9316, 0.3015], ["N", 0.7056, 0.8928, 0.5989], ["N", 0.4715, 0.8002, 0.4916], ["Hf", 0.3857, 0.9047, 0.5383], ["O", 0.7824, 0.4834, 0.775], ["Y", 0.2637, 0.6614, 0.2701], ["Hf", 0.7861, 0.6282, 0.3195], ["Hf", 0.0828, 0.8379, 0.5728], ["O", 0.6038, 0.4781, 0.2808], ["Hf", 0.9541, 0.2108, 0.4432], ["N", 0.3795, 0.918, 0.6951], ["Hf", 0.8912, 0.8988, 0.4797], ["N", 0.0945, 0.9944, 0.4527], ["N", 0.2451, 0.2459, 0.5838], ["O", 0.6, 0.8913, 0.899], ["O", 0.2444, 0.44, 0.6591], ["Hf", 0.6241, 0.4308, 0.724], ["Hf", 0.5374, 0.344, 0.3382], ["O", 0.577, 0.0655, 0.5207], ["O", 0.0887, 0.6236, 0.3208], ["Y", 0.8778, 0.4476, 0.2553], ["Y", 0.6985, 0.9028, 0.3408], ["Hf", 0.5544, 0.8968, 0.6636], ["Y", 0.4954, 0.5976, 0.3089], ["Y", 0.1562, 0.3705, 0.3222], ["O", 0.8667, 0.5083, 0.4531], ["Y", 0.1941, 0.935, 0.6985], ["N", 0.8999, 0.3158, 0.7385], ["Hf", 0.2918, 0.7345, 0.7465], ["O", 0.5512, 0.7243, 0.3877], ["O", 0.5189, 0.4081, 0.6486], ["Hf", 0.5766, 0.7536, 0.5489], ["Y", 0.5176, 0.0094, 0.2631], ["Hf", 0.4742, 0.0472, 0.7572], ["O", 0.6192, 0.7394, 0.6831], ["O", 0.6262, 0.0839, 0.624], ["O", 0.4914, 0.7998, 0.2826], ["N", 0.4361, 0.8614, 0.7957], ["O", 0.9991, 0.9696, 0.5579], ["O", 0.809, 0.0247, 0.4898], ["N", 0.1269, 0.2526, 0.483], ["O", 0.7729, 0.0776, 0.3995], ["Hf", 0.1713, 0.1178, 0.518], ["Hf", 0.2534, 0.6217, 0.6167], ["Hf", 0.2858, 0.2443, 0.7586], ["O", 0.3558, 0.2568, 0.4912], ["O", 0.9546, 0.3426, 0.3862], ["O", 0.634, 0.5328, 0.3776], ["Hf", 0.7532, 0.2137, 0.6776], ["O", 0.4145, 0.2264, 0.4035], ["Hf", 0.6114, 0.9912, 0.4515], ["N", 0.2005, 0.928, 0.3696], ["O", 0.8452, 0.4979, 0.5567], ["O", 0.861, 0.903, 0.4012], ["O", 0.9182, 0.6591, 0.2639], ["Hf", 0.5715, 0.5974, 0.4368], ["O", 0.741, 0.6528, 0.5831], ["H", 0.0607, 0.3681, 0.2259], ["H", 0.6219, 0.2782, 0.2197], ["H", 0.3257, 0.455, 0.2209], ["H", 0.7142, 0.217, 0.2008], ["H", 0.8928, 0.1485, 0.856], ["H", 0.5204, 0.8451, 0.9199], ["H", 0.6872, 0.8019, 0.7704], ["H", 0.2606, 0.3356, 0.8473]]}, "structure_after_r2scan": {"lattice_angstrom": [[11.424, 0.0, 0.0], [-5.712, 9.894, 0.0], [0.0, 0.0, 25.998]], "sites_fractional": [["W", 0.2453, 0.7697, 0.0657], ["Se", 0.913, 0.4368, 0.001], ["Se", 0.9104, 0.4356, 0.1291], ["W", 0.4112, 0.1032, 0.0636], ["Se", 0.0795, 0.7695, 0.001], ["Se", 0.0782, 0.7701, 0.1297], ["W", 0.2455, 0.2692, 0.0642], ["Se", 0.9125, 0.9357, 0.0001], ["Se", 0.9126, 0.9366, 0.1291], ["W", 0.4112, 0.6031, 0.0656], ["Se", 0.0789, 0.2709, 0.0004], ["Se", 0.0792, 0.2682, 0.1287], ["W", 0.5791, 0.9357, 0.0644], ["Se", 0.2452, 0.6034, 0.0014], ["Se", 0.245, 0.6033, 0.1306], ["W", 0.5794, 0.439, 0.0632], ["Se", 0.2442, 0.1026, 0.9996], ["Se", 0.2463, 0.1033, 0.1288], ["W", 0.7461, 0.7698, 0.0649], ["Se", 0.4109, 0.438, 1.0], ["Se", 0.4127, 0.4356, 0.1285], ["W", 0.9124, 0.1024, 0.064], ["Se", 0.5781, 0.7673, 0.0014], ["Se", 0.5795, 0.77, 0.1294], ["W", 0.7446, 0.2686, 0.064], ["Se", 0.411, 0.9347, 0.0006], ["Se", 0.414, 0.9389, 0.1291], ["W", 0.912, 0.6037, 0.065], ["Se", 0.5789, 0.2702, 0.9992], ["Se", 0.577, 0.2725, 0.126], ["W", 0.0792, 0.9365, 0.0648], ["Se", 0.7477, 0.6052, 0.9998], ["Se", 0.7446, 0.6029, 0.129], ["W", 0.0793, 0.4367, 0.0656], ["Se", 0.7446, 0.1017, 0.9996], ["Se", 0.7466, 0.1016, 0.1278], ["Y", 0.7651, 0.0902, 0.5669], ["Hf", 0.0362, 0.977, 0.375], ["N", 0.2611, 0.984, 0.5746], ["Hf", 0.7789, 0.7743, 0.6472], ["Y", 0.9265, 0.5684, 0.7089], ["O", 0.4448, 0.8653, 0.3964], ["O", 0.9282, 0.677, 0.3734], ["Y", 0.0726, 0.1534, 0.6476], ["O", 0.9157, 0.9436, 0.6852], ["Hf", 0.6796, 0.4446, 0.6107], ["O", 0.2472, 0.236, 0.8351], ["Hf", 0.4304, 0.5186, 0.6782], ["Y", 0.868, 0.0486, 0.7499], ["Hf", 0.7125, 0.1865, 0.3609], ["O", 0.3693, 0.6667, 0.6886], ["Hf", 0.3609, 0.1748, 0.6136], ["O", 0.5951, 0.4375, 0.4784], ["N", 0.4336, 0.4103, 0.7435], ["N", 0.6603, 0.0121, 0.7259], ["N", 0.5869, 0.1276, 0.4253], ["N", 0.6611, 0.2142, 0.2302], ["O", 0.6968, 0.0546, 0.3058], ["O", 0.3072, 0.9188, 0.4715], ["Hf", 0.9515, 0.5063, 0.3881], ["Hf", 0.087, 0.784, 0.3055], ["O", 0.0913, 0.5479, 0.6724], ["N", 0.9717, 0.7361, 0.5035], ["O", 0.4265, 0.5631, 0.5938], ["O", 0.1887, 0.5199, 0.7733], ["N", 0.3527, 0.4797, 0.4493], ["O", 0.2562, 0.8314, 0.2648], ["Hf", 0.7421, 0.2748, 0.7908], ["N", 0.5949, 0.2222, 0.7339], ["N", 0.0913, 0.2094, 0.735], ["N", 0.5008, 0.1239, 0.3244], ["Y", 0.0082, 0.4933, 0.5148], ["O", 0.2903, 0.0528, 0.7683], ["O", 0.3179, 0.4771, 0.2535], ["Hf", 0.7818, 0.5723, 0.5056], ["Hf", 0.3351, 0.6563, 0.4217], ["O", 0.1017, 0.7297, 0.7488], ["N", 0.1354, 0.6185, 0.4383], ["O", 0.7012, 0.7211, 0.3037], ["O", 0.2497, 0.1273, 0.6791], ["Hf", 0.6038, 0.9372, 0.8269], ["Hf", 0.0877, 0.3877, 0.7221], ["O", 0.5449, 0.2731, 0.5738], ["Hf", 0.2703, 0.2735, 0.423], ["O", 0.3521, 0.3507, 0.3449], ["Hf", 0.3929, 0.0191, 0.3868], ["O", 0.8183, 0.1314, 0.8261], ["O", 0.8923, 0.1876, 0.6384], ["N", 0.7605, 0.3885, 0.3397], ["O", 0.7608, 0.3821, 0.6624], ["O", 0.1523, 0.4664, 0.563], ["O", 0.9916, 0.7621, 0.6461], ["Y", 0.2844, 0.3993, 0.5346], ["O", 0.2805, 0.5549, 0.3495], ["O", 0.4143, 0.7873, 0.5994], ["N", 0.085, 0.1751, 0.3808], ["O", 0.5834, 0.1056, 0.8244], ["O", 0.8878, 0.2669, 0.5037], ["O", 0.742, 0.5861, 0.6863], ["N", 0.0466, 0.3997, 0.2575], ["N", 0.6889, 0.7029, 0.4931], ["O", 0.1667, 0.7043, 0.5677], ["O", 0.737, 0.8684, 0.8027], ["Y", 0.5292, 0.2258, 0.4881], ["Hf", 0.1222, 0.803, 0.4431], ["O", 0.0078, 0.9052, 0.3027], ["N", 0.6908, 0.8699, 0.602], ["N", 0.4557, 0.772, 0.4949], ["Hf", 0.3712, 0.8797, 0.5416], ["O", 0.7627, 0.4585, 0.7785], ["Y", 0.2498, 0.6351, 0.2741], ["Hf", 0.771, 0.6007, 0.3198], ["Hf", 0.0663, 0.8134, 0.575], ["O", 0.5863, 0.4496, 0.2811], ["Hf", 0.9382, 0.185, 0.4458], ["N", 0.3573, 0.8953, 0.6976], ["Hf", 0.8752, 0.874, 0.4816], ["N", 0.0807, 0.97, 0.4539], ["N", 0.2322, 0.2223, 0.5858], ["O", 0.5804, 0.8901, 0.9001], ["O", 0.2271, 0.4174, 0.6616], ["Hf", 0.6071, 0.4076, 0.7259], ["Hf", 0.5246, 0.3171, 0.3387], ["O", 0.5618, 0.039, 0.5236], ["O", 0.0731, 0.5964, 0.3231], ["Y", 0.8637, 0.4172, 0.259], ["Y", 0.684, 0.8769, 0.3424], ["Hf", 0.5409, 0.8723, 0.667], ["Y", 0.4818, 0.5709, 0.3119], ["Y", 0.1478, 0.3433, 0.3228], ["O", 0.8506, 0.4826, 0.4552], ["Y", 0.1693, 0.9099, 0.7009], ["N", 0.8855, 0.3047, 0.7391], ["Hf", 0.2729, 0.7137, 0.7475], ["O", 0.5367, 0.7006, 0.3898], ["O", 0.502, 0.3858, 0.6513], ["Hf", 0.5651, 0.7266, 0.5522], ["Y", 0.5048, 0.9837, 0.2658], ["Hf", 0.451, 0.0268, 0.7592], ["O", 0.6041, 0.7163, 0.6854], ["O", 0.6099, 0.059, 0.6273], ["O", 0.4792, 0.7764, 0.2851], ["N", 0.4189, 0.8403, 0.7964], ["O", 0.9842, 0.9451, 0.5593], ["O", 0.7942, 0.9993, 0.4924], ["N", 0.1125, 0.2275, 0.485], ["O", 0.756, 0.049, 0.4022], ["Hf", 0.1571, 0.0924, 0.5195], ["Hf", 0.2382, 0.5998, 0.6191], ["Hf", 0.2685, 0.2221, 0.7606], ["O", 0.3407, 0.2287, 0.4923], ["O", 0.9322, 0.314, 0.3887], ["O", 0.6151, 0.5088, 0.3769], ["Hf", 0.7359, 0.1911, 0.6797], ["O", 0.4007, 0.2005, 0.404], ["Hf", 0.5952, 0.9639, 0.4541], ["N", 0.1849, 0.8991, 0.3716], ["O", 0.8289, 0.4768, 0.5598], ["O", 0.8466, 0.8785, 0.4031], ["O", 0.9028, 0.6273, 0.2641], ["Hf", 0.5577, 0.5728, 0.4381], ["O", 0.7177, 0.6299, 0.5855], ["H", 0.0568, 0.349, 0.2267], ["H", 0.597, 0.2516, 0.225], ["H", 0.3218, 0.4389, 0.2211], ["H", 0.686, 0.2014, 0.1937], ["H", 0.8782, 0.1505, 0.8549], ["H", 0.4917, 0.8519, 0.9149], ["H", 0.6974, 0.7789, 0.7883], ["H", 0.2567, 0.3152, 0.8519]]}, "definitions": "The barrier for holes is the channel's valence edge less the insulator's, and that for electrons is the insulator's conduction edge less the channel's. By our own rule, the glass's valence edge passes over one filled level for every 20 anions, which in oxides usually puts it 0.2 to 0.7 eV under the highest, and with nitrogen can put it further. Its conduction edge passes over up to as many empty levels that are spread over fewer than ten atoms.", "run_times": ["r²SCAN and HSE06 on the channel in our DFT code, 2 runs (3 to 12 atoms): 24 to 45 s each on 16 vCPUs (AMD EPYC, Intel Xeon).", "melt, quench and vibrations of the glass with PET-MAD, 6 runs (104 atoms): 1,529 to 2,790 s each on 4 vCPUs (AMD EPYC).", "r²SCAN relaxation of the glass in our DFT code, 6 runs (104 atoms): 143 to 904 s each on 16 vCPUs (AMD EPYC, Intel Xeon).", "levels of the glass in our DFT code, once with HSE06 and twice with dielectric-dependent PBE0, 6 runs (104 atoms): 432 to 828 s each on 16 vCPUs (AMD EPYC, Intel Xeon).", "melt and quench of the film with PET-MAD, 16 runs (134 atoms): 1,832 to 3,941 s each on 4 vCPUs (AMD EPYC).", "relaxation of the sheet on the film with PET-MAD and D3, 16 runs (170 atoms): 437 to 946 s each on 4 vCPUs (AMD EPYC).", "r²SCAN+rVV10 relaxation of the stack in our DFT code, 16 runs (170 atoms): 100 to 447 s each on 16 vCPUs (AMD EPYC, Intel Xeon)."]}